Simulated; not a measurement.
{"formula": "Ta3CoAl2C", "space_group": "Fd-3m", "property": "electric field gradients and quadrupole couplings", "method": {"name": "r²SCAN", "program": "dft", "known_error": "In our tests on 74 crystals, 83 quadrupole couplings of various elements lay typically 10% from the measured ones, and within 25% four times in five, though small ones can be far off."}, "notes": ["The gradients are for atoms at rest. Vzz is the tensor's principal value of largest size. A coupling is the size of eQVzz/h, for the isotope's tabulated quadrupole moment Q (Stone, IAEA, INDC(NDS)-0833, 2021).", "Spin–orbit coupling is left out, which can move the gradients at and beside Ta. In our tests it moved some heavy elements' by next to nothing, and Bi's in Bi₂Se₃ by over half."], "caution": "Some of these results are doubtful; see the notes after them.", "values": {"sites": {"Ta": {"Vzz_1e21_V_per_m2": -26.6, "asymmetry": 0.2, "isotope": "181Ta", "quadrupole_coupling_size_MHz": 2038, "highest_NQR_line_MHz": 435}, "Co": {"Vzz_1e21_V_per_m2": -5.5, "asymmetry": 0.0, "isotope": "59Co", "quadrupole_coupling_size_MHz": 55.9, "highest_NQR_line_MHz": 12.0}, "Al": {"Vzz_1e21_V_per_m2": 0.4, "asymmetry": 0.0, "Vzz_axis": "along ⟨111⟩", "isotope": "27Al", "quadrupole_coupling_size_MHz": 1.44, "highest_NQR_line_MHz": 0.431}, "C": {"Vzz_1e21_V_per_m2": -0.45, "asymmetry": 0.0}}}, "structure": {"origin_choice": 2, "cell": {"a": 11.536}, "sites": [["Ta", "48f", 0.4359, 0.125, 0.125], ["Co", "16c", 0, 0, 0], ["Al", "32e", 0.2065, 0.2065, 0.2065], ["C", "16d", 0.5, 0.5, 0.5]], "relaxed_in": "r²SCAN", "starting_structure": "a calculated one from the Materials Project"}, "ground_state": {"method": "r²SCAN", "program": "dft", "energy_above_hull_meV_per_atom": 0, "magnetic_order": "none"}, "notes_on_the_results": {"notes": ["Among the atoms of Al, Vzz lies along 4 different directions.", "By Löwdin's projections, Al's p orbital along the axis of Vzz holds 0.82 electrons, and the two across it 0.89 each on average. These counts move charge from anions to cations, so they compare only between sites with like neighbours, and to about 0.03 electron. In our tests an imbalance of under 0.2 electron followed the gradient poorly.", "At Ta, Co and C, a coarser mesh of k-points may change the gradient by up to a quarter, or by 0.04 × 10²¹ V/m² where it is small."]}, "run_times": {"this_property": ["r²SCAN single point with electric field gradients (28 atoms, 7×7×7 k-mesh): 8 s on 16 vCPUs (AMD EPYC).", "r²SCAN single point with electric field gradients (28 atoms, 5×5×5 k-mesh): 10 s on 4 vCPUs (AMD EPYC).", "r²SCAN single point (28 atoms, 6×6×6 k-mesh): 19 s on 4 vCPUs (AMD EPYC).", "Together these used 4.1 vCPU-minutes."]}}